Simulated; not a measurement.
{"formula": "La2Zn5Pb", "space_group": "Cmcm", "property": "electric field gradients and quadrupole couplings", "method": {"name": "r²SCAN", "program": "dft", "known_error": "In our tests on 74 crystals, 83 quadrupole couplings of various elements lay typically 10% from the measured ones, and within 25% four times in five, though small ones can be far off."}, "notes": ["The gradients are for atoms at rest. Vzz is the tensor's principal value of largest size. A coupling is the size of eQVzz/h, for the isotope's tabulated quadrupole moment Q (Stone, IAEA, INDC(NDS)-0833, 2021). A site's number counts its element's sites in the structure's order.", "Spin–orbit coupling is left out, which can move the gradients at and beside Pb. In our tests it moved some heavy elements' by next to nothing, and Bi's in Bi₂Se₃ by over half.", "We haven't compared a gradient at Pb with measurement, so the known error doesn't cover it."], "caution": "Some of these results are doubtful; see the notes after them.", "values": {"sites": {"La1": {"Vzz_1e21_V_per_m2": -6.49, "asymmetry": 0.51, "Vzz_axis": "at 53° to its shortest bond (to Zn)", "isotope": "139La", "quadrupole_coupling_size_MHz": 32.3, "highest_NQR_line_MHz": 6.74}, "La2": {"Vzz_1e21_V_per_m2": -4.11, "asymmetry": 0.83, "Vzz_axis": "along a", "isotope": "139La", "quadrupole_coupling_size_MHz": 20.5, "highest_NQR_line_MHz": 4.06}, "Zn1": {"Vzz_1e21_V_per_m2": 2.23, "asymmetry": 0.91, "isotope": "67Zn", "quadrupole_coupling_size_MHz": 6.58, "highest_NQR_line_MHz": 1.76}, "Zn2": {"Vzz_1e21_V_per_m2": -3.18, "asymmetry": 0.99, "isotope": "67Zn", "quadrupole_coupling_size_MHz": 9.38, "highest_NQR_line_MHz": 2.48}, "Zn3": {"Vzz_1e21_V_per_m2": 2.24, "asymmetry": 0.99, "isotope": "67Zn", "quadrupole_coupling_size_MHz": 6.62, "highest_NQR_line_MHz": 1.75}, "Pb": {"Vzz_1e21_V_per_m2": -20.3, "asymmetry": 0.37}}}, "structure": {"cell": {"a": 4.544, "b": 16.863, "c": 9.163}, "sites": [["La", "4a", 0, 0, 0], ["La", "4c", 0, 0.207, 0.25], ["Zn", "4c", 0, 0.3935, 0.25], ["Zn", "8f", 0, 0.1849, 0.6103], ["Zn", "8f", 0, 0.3408, 0.5111], ["Pb", "4c", 0, 0.556, 0.25]], "relaxed_in": "r²SCAN", "starting_structure": "a measured one from the Crystallography Open Database"}, "ground_state": {"method": "r²SCAN", "program": "dft", "energy_above_hull_meV_per_atom": 8, "magnetic_order": "none"}, "notes_on_the_results": {"notes": ["At Zn1, Zn2, Zn3 and Pb, a coarser mesh of k-points may change the gradient by up to a quarter, or by 0.04 × 10²¹ V/m² where it is small.", "Where the asymmetry is near 1, Vzz's sign and axis say little."]}, "run_times": {"this_property": ["r²SCAN single point with electric field gradients, 2 runs (16 atoms): 24 s (600 k-points) and 24 s (270 k-points) on 16 vCPUs (AMD EPYC)."]}}